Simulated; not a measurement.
{"formula": "TlIO3", "space_group": "R3m", "property": "second-order optical susceptibility", "method": {"name": "r²SCAN perturbation theory to third order, for the electrons at low frequency with the ions held", "program": "The DFT code, with our own scripts for the figures over directions", "known_error": "In our tests on 17 crystals with gaps over 1.5 eV in r²SCAN, a main entry was typically 15% from the one measured with infrared light and at worst 3 times it, in NaNO₂, and small entries were far rougher."}, "notes": ["The response has local fields but no excitons, and keeps r²SCAN's own gap, which is about 3.1 eV on its k-mesh, though a mesh can miss the band edges.", "d is half of χ⁽²⁾, in Voigt's notation with x along a and z along c. Symmetry, and Kleinman's at low frequency, gives the entries that aren't listed, and all change sign in the inverted crystal.", "A powder's d is Kurtz and Perry's root mean square over orientations, which ignores phase matching. The largest d is a size, without its sign.", "The tests that give the known error had no compound of Tl.", "The values leave out spin–orbit coupling.", "The remaining notes are on the crystal's structure and ground state.", "The gap in r²SCAN is typically 20 to 30% too narrow, by our tests.", "With spin–orbit coupling a gap in r²SCAN is usually too narrow, so it needn't be nearer the real one than the gap without."], "structure": {"cell": {"a": 6.311, "c": 8.069}, "sites": [["Tl", "3a", 0, 0, 0], ["I", "3a", 0, 0, 0.4894], ["O", "9b", 0.186, 0.814, 0.2609]], "relaxed_in": "r²SCAN", "starting_structure": "a calculated one from the Materials Project"}, "values": {"powder_d_pm_per_V": 6.03, "largest_d_with_pump_and_harmonic_polarised_alike_pm_per_V": 7.88, "light_polarised_for_that_d": "at θ = 47° from z and φ = 30° from x", "d_pm_per_V": {"d33": -6.5, "d31": -4.36, "d22": 2.67}, "refractive_indices_for_light_polarised": {"across c": 2.12, "along c": 1.96}, "miller_ratio_pm_per_V": 0.172}, "measured": ["Measured on TlIO3 (phase not stated): refractive index 1.96 (at 1064 nm, in the basal plane, 298 K).", "Measured on TlIO3 (phase not stated): refractive index 1.81 (at 1064 nm, along c, 298 K).", "Measured on TlIO3 (phase not stated): refractive index 1.87 (at 532 nm, along c, 298 K).", "Measured on TlIO3 (phase not stated): refractive index 2.04 (at 532 nm, in the basal plane, 298 K)."], "ground_state": {"method": "r²SCAN", "program": "dft", "energy_above_hull_meV_per_atom": 0, "magnetic_order": "none"}, "notes_on_the_results": {"notes": ["Miller's ratio is the powder's d over the cube of the mean linear susceptibility. The run bounds its own numerical error at 0.02 pm/V in an entry of d."]}, "run_times": {"this_property": ["r²SCAN DFPT Raman tensors and χ⁽²⁾ with their ground state (5 atoms, 4×4×4 k-mesh, 6×6×6 k-mesh for the density and further k-points of its own for the field's response): 19 s on 16 vCPUs (AMD EPYC)."]}}